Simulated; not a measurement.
{"formula": "CaCu3Al2", "space_group": "Cmmm", "property": "electric field gradients and quadrupole couplings", "method": {"name": "r²SCAN", "program": "dft", "known_error": "In our tests on 74 crystals, 83 quadrupole couplings of various elements lay typically 10% from the measured ones, and within 25% four times in five, though small ones can be far off."}, "notes": ["The gradients are for atoms at rest. Vzz is the tensor's principal value of largest size. A coupling is the size of eQVzz/h, for the isotope's tabulated quadrupole moment Q (Stone, IAEA, INDC(NDS)-0833, 2021). A site's number counts its element's sites in the structure's order."], "caution": "Some of these results are doubtful; see the notes after them.", "structure": {"cell": {"a": 5.261, "b": 8.933, "c": 4.099}, "sites": [["Ca", "2a", 0, 0, 0], ["Cu", "2c", 0.5, 0, 0.5], ["Cu", "4i", 0, 0.335, 0], ["Al", "4f", 0.25, 0.25, 0.5]], "relaxed_in": "r²SCAN", "starting_structure": "a guess, made by putting other elements into another crystal's structure, and relaxing or resizing it with learned potentials"}, "values": {"sites": {"Ca": {"Vzz_1e21_V_per_m2": 1.77, "asymmetry": 0.3, "isotope": "43Ca", "quadrupole_coupling_size_MHz": 1.75, "highest_NQR_line_MHz": 0.371}, "Cu1": {"Vzz_1e21_V_per_m2": -4.22, "asymmetry": 0.86, "Vzz_axis": "along c", "isotope": "63Cu", "quadrupole_coupling_size_MHz": 22.5, "highest_NQR_line_MHz": 12.5}, "Cu2": {"Vzz_1e21_V_per_m2": 2.08, "asymmetry": 0.74, "Vzz_axis": "along a", "isotope": "63Cu", "quadrupole_coupling_size_MHz": 11.1, "highest_NQR_line_MHz": 6.03}, "Al": {"Vzz_1e21_V_per_m2": 1.19, "asymmetry": 0.61, "isotope": "27Al", "quadrupole_coupling_size_MHz": 4.2, "highest_NQR_line_MHz": 1.19}}}, "ground_state": {"method": "r²SCAN", "program": "dft", "energy_above_hull_meV_per_atom": 12, "magnetic_order": "none"}, "notes_on_the_results": {"notes": ["By Löwdin's projections, Cu1's d orbitals hold 9.73 electrons, and dxy + dx²−y² − (dxz + dyz)/2 − dz² is −0.03, with z along the axis of Vzz; Cu2's d orbitals hold 9.73 electrons, and dxy + dx²−y² − (dxz + dyz)/2 − dz² is 0.00, with z along the axis of Vzz. These counts move charge from anions to cations, so they compare only between sites with like neighbours, and to about 0.03 electron. A positive imbalance makes Vzz more positive, but uneven p orbitals, which aren't counted, often outweigh it.", "At Ca and Al, a coarser mesh of k-points may change the gradient by up to a quarter, or by 0.04 × 10²¹ V/m² where it is small.", "Where the asymmetry is near 1, Vzz's sign and axis say little.", "The remaining notes are on the crystal's structure and ground state.", "Learned potentials relaxed some other structures of this formula and put them higher, and DFT didn't calculate them, so one may still be lower."]}, "run_times": {"this_property": ["r²SCAN single point with electric field gradients (6 atoms, 4,000 k-points): 20 s on 16 vCPUs (AMD EPYC).", "r²SCAN single point with electric field gradients (6 atoms, 1,920 k-points): 25 s on 4 vCPUs (AMD EPYC).", "r²SCAN single point (6 atoms, 864 k-points): 18 s on 4 vCPUs (AMD EPYC).", "Together these used 8.2 vCPU-minutes."]}}